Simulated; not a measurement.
{"formula": "La2Cu4ZnSn", "space_group": "P-3m1", "property": "Bader charges", "method": {"name": "r²SCAN, with Bader's analysis of the density", "program": "our DFT code", "known_error": "In our tests on over 100 crystals, our DFT code's and VASP's mean charges of an element differed by 0.01 e in the median, and by about 0.3 e at most, in perchlorates, where our DFT code's match a calculation with all the electrons."}, "notes": ["A Bader charge is not an oxidation state: in a salt it's usually smaller, and in an alloy it also counts how the atoms share the space.", "Our own script averages the atoms' charges, and gives any maximum of the density on a bond between two like atoms of a non-metal or metalloid to those atoms.", "Electrons between the atoms, as in an electride, count as an atom's unless the density has a maximum there.", "The values leave out spin–orbit coupling."], "structure": {"cell": {"a": 4.398, "c": 9.607}, "sites": [["La", "2d", "1/3", "2/3", 0.2459], ["Cu", "2d", "1/3", "2/3", 0.5753], ["Cu", "2d", "1/3", "2/3", 0.9494], ["Zn", "1a", 0, 0, 0], ["Sn", "1b", 0, 0, 0.5]], "relaxed_in": "r²SCAN", "starting_structure": "a calculated one from the Open Quantum Materials Database"}, "values": {"mean_charges_e": {"La": 1.41, "Cu": -0.57, "Zn": -0.13, "Sn": -0.44}, "mean_basin_volumes_Å3": {"La": 23.3, "Cu": 17.7, "Zn": 18.1, "Sn": 25.4}}, "ground_state": {"method": "r²SCAN", "program": "our DFT code", "energy_above_hull_meV_per_atom": 95, "magnetic_order": "none"}, "run_times": {"this_property": ["Our DFT code, r²SCAN single point with Bader charges (8 atoms, 605 k-points): 25 s on 4 vCPUs (AMD EPYC)."]}}